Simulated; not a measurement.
{"formula": "InP", "space_group": "F-43m", "property": "the optical frequencies, with the atoms that move in each", "method": {"name": "lattice dynamics at Γ, starting from the crystal as relaxed in LDA", "program": "our DFT code", "run_in": "LDA", "as_run": ["Our DFT code calculated the vibrations at Γ by perturbation theory in LDA, for the relaxed crystal."], "in_general": "The harmonic frequencies at the zone centre of the primitive cell are calculated in the ground state's own method and magnetic order, for a metal or an insulator. They leave out the longitudinal shift, anharmonicity and the rest of the zone, so they can't show that a crystal is stable. Against 15 or more crystals' measurements, r²SCAN's and HSE06's highest frequency was typically 2 or 3% off, more if soft. Our DFT code gives the force constants, or VASP the forces on displaced atoms, from which our own scripts take them. The scripts impose the crystal's symmetry and the acoustic sum rule, and find the modes."}, "notes": ["Our DFT code calculated the vibrations at Γ by perturbation theory in LDA, for the relaxed crystal."], "structure": {"cell": {"a": 5.826}, "sites": [["In", "4a", 0, 0, 0], ["P", "4c", 0.25, 0.25, 0.25]], "relaxed_in": "LDA", "starting_structure": "a measured one from the Crystallography Open Database"}, "values": {"lowest_optical_vibration_at_Γ_in_cm⁻¹": 304, "highest_vibration_at_Γ_without_the_longitudinal_shift_in_cm⁻¹": 304}, "notes_on_the_results": {"notes": ["Optical vibrations at Γ in cm⁻¹: 304 (×3). Its kinetic energy is 79% P and 21% In. In a polar crystal these are the transverse frequencies.", "Each element's frequency in cm⁻¹, if one of its atoms moved in every primitive cell, all in step, with the other atoms held, as a root mean square over sites and directions: In 140 and P 270. The root mean square of all the frequencies at Γ, with the three acoustic ones as zero, is 215 cm⁻¹."]}, "run_times": {"this_calculation": ["Our DFT code, LDA DFPT Γ-point phonons with their ground state (2 atoms, 9×9×9 k-mesh): 4 s on 4 vCPUs (Intel Xeon)."]}}